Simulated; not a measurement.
{"formula": "Ca4PuS5", "space_group": "I4/mmm", "property": "electric field gradients and quadrupole couplings", "method": {"name": "r²SCAN", "program": "dft", "known_error": "In our tests on 74 crystals, none a known magnet or with a U, 83 quadrupole couplings lay typically 10% from the measured ones, but small ones can be far off, and in four salts with nearly degenerate d orbitals Fe's Mössbauer splittings were mostly 1.6 to 3 times too large."}, "notes": ["The gradients are for atoms at rest. Vzz is the tensor's principal value of largest size. A coupling is the size of eQVzz/h, for the isotope's tabulated quadrupole moment Q (Stone, IAEA, INDC(NDS)-0833, 2021). A site's number counts its element's sites in the structure's order.", "Spin–orbit coupling is left out, which can move the gradients at and beside Pu. In our tests it moved some heavy elements' by next to nothing, and Bi's in Bi₂Se₃ by over half.", "The gradients are those of the magnetic state, whose order, uneven filling of the orbitals or slight distortion can give a site a gradient or an asymmetry that the structure's symmetry forbids. Where it makes a site's atoms differ, the largest is given. An NQR line leaves out the hyperfine field of that order, which would split it.", "The remaining notes are on the crystal's structure and ground state.", "A partly filled 5f shell has several states in r²SCAN, and a calculation can end in one that is up to 0.1 eV per atom above the lowest, with another gap and another ranking of the magnetic orders. In our tests, r²SCAN's volumes for metals with moments on plutonium ran from 6% too small to 10% too large.", "The ground state's moments on plutonium are the spins alone, without the orbital moments that spin–orbit coupling brings. The real moments on plutonium, and their order, may be quite different, and in many such metals they vanish.", "DFT can miss strong correlation in the 5f bands of plutonium, so the real states at the Fermi level may be quite different.", "r²SCAN can give a metal moments that are too large, or that the real one lacks, and can choose the wrong order."], "caution": "Some of these results are doubtful; see the notes after them.", "structure": {"cell": {"a": 4.021, "c": 28.596}, "sites": [["Ca", "4e", 0, 0, 0.2004], ["Ca", "4e", 0, 0, 0.3992], ["Pu", "2a", 0, 0, 0], ["S", "2b", 0, 0, 0.5], ["S", "4e", 0, 0, 0.1008], ["S", "4e", 0, 0, 0.2999]], "relaxed_in": "r²SCAN", "starting_structure": "a calculated one from the Alexandria database"}, "values": {"sites": {"Ca1": {"Vzz_1e21_V_per_m2": 0.18, "asymmetry": 0.0, "isotope": "43Ca", "quadrupole_coupling_size_MHz": 0.177, "highest_NQR_line_MHz": 0.038}, "Ca2": {"Vzz_1e21_V_per_m2": 0.25, "asymmetry": 0.0, "isotope": "43Ca", "quadrupole_coupling_size_MHz": 0.247, "highest_NQR_line_MHz": 0.053}, "Pu": {"Vzz_1e21_V_per_m2": null}, "S1": {"Vzz_1e21_V_per_m2": 1.93, "asymmetry": 0.0, "Vzz_axis": "along c (towards a neighbouring Ca)", "isotope": "33S", "quadrupole_coupling_size_MHz": 3.23, "highest_NQR_line_MHz": 1.62}, "S2": {"Vzz_1e21_V_per_m2": 0.09, "asymmetry": 0.0, "Vzz_axis": "along c (along its bonds to Ca and Pu)", "isotope": "33S", "quadrupole_coupling_size_MHz": 0.151, "highest_NQR_line_MHz": 0.076}, "S3": {"Vzz_1e21_V_per_m2": 0.12, "asymmetry": 0.0, "Vzz_axis": "along c (towards a neighbouring Ca)", "isotope": "33S", "quadrupole_coupling_size_MHz": 0.199, "highest_NQR_line_MHz": 0.099}}}, "ground_state": {"method": "r²SCAN", "program": "dft", "energy_above_hull_meV_per_atom": 22, "magnetic_order": "antiferromagnetic", "kind_of_order_is_decided_in_this_method": false}, "notes_on_the_results": {"notes": ["In 10²¹ V/m², Vzz comes out as +25.2 (asymmetry 0.00) at Pu. That isn't given as a value, since the f shell may be partly filled, and this calculation can't be relied on for which of its orbitals are filled.", "By Löwdin's projections, S1's p orbital along the axis of Vzz holds 1.55 electrons, and the two across it 1.53 each on average; S2's p orbital along the axis of Vzz holds 1.61 electrons, and the two across it 1.64 each on average; S3's p orbital along the axis of Vzz holds 1.65 electrons, and the two across it 1.66 each on average. These counts move charge from anions to cations, so they compare only between sites with like neighbours, and to about 0.03 electron. In our tests an imbalance of under 0.2 electron followed the gradient poorly.", "At Ca1 and Ca2, a coarser mesh of k-points may change the gradient by up to a quarter, or by 0.04 × 10²¹ V/m² where it is small.", "The remaining notes are on the crystal's structure and ground state.", "The magnetic order is undecided, since the lowest states are too close to rank with confidence.", "Spin–orbit coupling takes the ground state's density of states at the Fermi level from 0.17 to 0.56 per eV per atom. So large a change may come from a sharp peak, and is then unreliable."]}, "run_times": {"this_property": ["r²SCAN single point with electric field gradients, 2 runs (20 atoms, spin-polarised): 34 s (484 k-points) and 34 s (196 k-points) on 16 vCPUs.", "r²SCAN single point (20 atoms, 200 k-points, spin-polarised): 27 s on 16 vCPUs (AMD EPYC).", "Together these used 25 vCPU-minutes."]}}